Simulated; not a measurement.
{"formula": "NaMo3Se3", "space_group": "P6_3/m", "property": "band gap", "method": {"name": "HSE06, without phonons or spin–orbit coupling", "program": "dft", "known_error": "In our tests HSE06 closed several narrow gaps, of up to 0.3 eV, and an optical one of 0.75 eV. A zero can also be false where the real crystal has a lower symmetry."}, "notes": ["The calculation keeps the crystal's symmetry, so it could miss a gap that needs orbitals or charges to order, or atoms to pair."], "caution": "The crystal's structure or ground state is in some doubt; see the notes after the results.", "structure": {"cell": {"a": 8.782, "c": 4.48}, "sites": [["Na", "2c", "1/3", "2/3", 0.25], ["Mo", "6h", 0.0452, 0.1913, 0.25], ["Se", "6h", 0.382, 0.2923, 0.25]], "relaxed_in": "r²SCAN", "starting_structure": "a calculated one from the Materials Project"}, "values": {"band_gap_eV": 0.0}, "ground_state": {"method": "r²SCAN", "program": "dft", "energy_above_hull_meV_per_atom": 0, "band_gap_eV": 0.0, "magnetic_order": "none"}, "notes_on_the_results": {"notes": ["The valence and conduction bands overlap, by at least 0.06 eV.", "The remaining notes are on the crystal's structure and ground state.", "The ground state's bands, in r²SCAN, touch or overlap only slightly, and that functional can close a real gap."]}, "run_times": {"this_property": ["HSE06 single point with band energies (14 atoms, 54 k-points, bands at 4 k-points): 2.1 min on 16 vCPUs (AMD EPYC).", "HSE06 single point (14 atoms, 54 k-points): 57 s on 16 vCPUs (AMD EPYC).", "Together these used 50 vCPU-minutes."]}}